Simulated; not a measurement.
{"formula": "La3GeBi", "space_group": "Cmcm", "property": "Bader charges", "method": {"name": "r²SCAN+rVV10, with Bader's analysis of the density", "program": "our DFT code", "known_error": "In our tests on over 100 crystals, our DFT code's and VASP's mean charges of an element differed by 0.01 e in the median, and by about 0.3 e at most, in perchlorates, where our DFT code's match a calculation with all the electrons."}, "notes": ["Sites are numbered by element in the order of the structure's list, and are given only where an element's atoms differ by 0.05 e or more.", "A Bader charge is not an oxidation state: in a salt it's usually smaller, and in an alloy it also counts how the atoms share the space.", "Our own script averages the atoms' charges, and gives any maximum of the density on a bond between two like atoms of a non-metal or metalloid to those atoms.", "Electrons between the atoms, as in an electride, count as an atom's unless the density has a maximum there.", "The values leave out spin–orbit coupling.", "The remaining notes are on the crystal's structure and ground state.", "r²SCAN+rVV10 can give a metal moments that are too large, or that the real one lacks, and can choose the wrong order."], "caution": "The crystal's structure or ground state is in some doubt; see the notes after the results.", "structure": {"cell": {"a": 4.579, "b": 12.455, "c": 11.57}, "sites": [["La", "4c", 0, 0.0554, 0.25], ["La", "8f", 0, 0.3512, 0.0544], ["Ge", "4a", 0, 0, 0], ["Bi", "4c", 0, 0.7554, 0.25]], "relaxed_in": "r²SCAN+rVV10", "starting_structure": "a calculated one from the Alexandria database"}, "values": {"mean_charges_e": {"La": 1.2, "Ge": -1.94, "Bi": -1.66}, "charges_of_unlike_sites_e": {"La1": 1.28, "La2": 1.16}, "mean_basin_volumes_Å3": {"La": 28.2, "Ge": 35.1, "Bi": 45.3}}, "ground_state": {"method": "r²SCAN+rVV10", "program": "our DFT code", "energy_above_hull_meV_per_atom": 66, "magnetic_order": "ferromagnetic", "kind_of_order_is_decided_in_this_method": false}, "notes_on_the_results": {"notes": ["The remaining notes are on the crystal's structure and ground state.", "The magnetic order is undecided, since a rougher run with opposed spins, which are slight within the atomic spheres, ended near or below parallel spins and wasn't followed up."]}, "run_times": {"this_property": ["Our DFT code, r²SCAN+rVV10 single point with Bader charges (10 atoms, 288 k-points, spin-polarised): 83 s on 16 vCPUs (AMD EPYC)."]}}